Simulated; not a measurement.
{"formula": "Mg2AlSbO6", "space_group": "R3", "property": "piezoelectric response", "method": {"name": "r²SCAN, from the Berry phases and stresses of strained cells, the Born charges and the vibrations at Γ, at 0 K", "program": "dft", "known_error": "In our tests of r²SCAN on three crystals like wurtzite, d₃₃ was 2 to 20% from the measured one, and a soft crystal's coefficients, or those whose electrons' and atoms' parts largely cancel, can be much further off."}, "notes": ["The coefficients are the independent ones of one domain, in Voigt's notation, with x along a and y in the plane of a and b. e is for a held strain, and d for a free crystal. Both change sign in the inverted crystal.", "The values leave out spin–orbit coupling.", "The remaining notes are on the crystal's structure and ground state.", "The gap in r²SCAN is typically 20 to 30% too narrow, by our tests."], "caution": "Some of these results are doubtful; see the notes after them.", "values": {"largest_longitudinal_e_C_per_m2": 0.66, "largest_longitudinal_d_pC_per_N": 2.5, "largest_shear_d_pC_per_N": 3.0, "size_of_hydrostatic_d_pC_per_N": 0.8, "largest_longitudinal_g_mV_m_per_N": 22.9, "largest_thickness_coupling_k2_percent": 1.2, "largest_shear_thickness_coupling_k2_percent": 1.1, "largest_clamped_film_e31f_C_per_m2": 0.36, "largest_harvesting_figure_GPa": 1.2, "e_C_per_m2": {"e11": 0.0, "e14": 0.06, "e15": 0.26, "e22": 0.11, "e31": -0.14, "e33": 0.66}, "d_pC_per_N": {"d11": -0.2, "d14": 0.4, "d15": 2.4, "d22": 0.6, "d31": -0.8, "d33": 2.5}, "elastic_constants_GPa": {"C11": 361, "C12": 127, "C13": 109, "C33": 338, "C44": 114, "C14": 10.6, "C15": 14.4}}, "structure": {"cell": {"a": 5.072, "c": 13.479}, "sites": [["Mg", "3a", 0, 0, 0], ["Mg", "3a", 0, 0, 0.4996], ["Al", "3a", 0, 0, 0.2111], ["Sb", "3a", 0, 0, 0.7088], ["O", "9b", 0.0453, 0.6994, 0.2784], ["O", "9b", 0.0508, 0.3579, 0.7806]], "relaxed_in": "r²SCAN", "starting_structure": "a calculated one from the Alexandria database"}, "ground_state": {"method": "r²SCAN", "program": "dft", "energy_above_hull_meV_per_atom": 33, "magnetic_order": "none"}, "notes_on_the_results": {"notes": ["The longitudinal e is largest in size along c, at +0.66 C/m². Of that, +0.08 comes from the electrons with the atoms held, and +0.58 from the atoms' shifts, to which the vibration at 310 cm⁻¹ (51% Mg and 49% O, by kinetic energy) gives +0.80.", "A plate's most nearly longitudinal thickness vibration has a coupling k² of up to 1.2%, with the plate's normal along c. Along it, the static permittivity with the cell held is 12.2, and the stiffness against stretching is 338 GPa. A shear thickness vibration's k² is up to 1.1%, with the normal along (x, y, z) = (0.00, −0.79, 0.61). Its motion is along (x, y, z) = (0.05, 0.57, 0.82), with an e of 0.34 C/m² in size and a stiffness at zero field of 117 GPa. The static permittivity along that normal is 10.4.", "In a film that its substrate holds in the plane, the transverse coefficient e₃₁,f, which is the charge on its faces for a stretch in the plane, is up to 0.36 C/m² in size, with the film's normal along (x, y, z) = (0.00, 0.17, 0.99). With that normal, e₃₁,f is −0.36 C/m² for a stretch along (x, y, z) = (1.00, −0.03, 0.01), against −0.32 for one across that. Of the −0.36, −0.08 comes from the electrons with the atoms held, and −0.28 from the atoms' shifts, to which the vibration at 310 cm⁻¹ (51% Mg and 49% O, by kinetic energy) gives −0.79. The harvesting figure e₃₁,f²/ε is up to 1.2 GPa, with the normal along (x, y, z) = (−0.16, −0.16, 0.98), where the film's relative permittivity is 12.2.", "In size, the largest longitudinal d is 2.5 pC/N, along c. The largest voltage coefficient g of a plate with electrodes on its faces, which is d over the free crystal's permittivity, both along its normal, is 22.9 mV m/N, along c. The largest shear coefficient of any cut is 3.0 pC/N in size, with the field along (x, y, z) = (0.00, −0.85, 0.53), and the shear in a plane that contains the field. The hydrostatic coefficient, which is the polarisation that an equal pressure on all sides gives, is 0.8 pC/N in size. For a field along the polar axis, in whichever sense gives the larger result, the least of the three principal strain coefficients is −0.8 pC/N. That is no further from zero than its error of 0.8 pC/N, so its sign isn't settled."]}, "run_times": {"this_property": ["r²SCAN DFPT Γ-point phonons, permittivity and Born charges with their ground state (10 atoms, 98 k-points, further k-points of its own for the field's response): 21 s on 16 vCPUs (AMD EPYC).", "r²SCAN single point with Berry-phase polarisation, 5 runs (10 atoms, 5×5×5 k-mesh): 8 to 13 s each on 4 vCPUs (AMD EPYC), summing to 56 s.", "Together these used 9.3 vCPU-minutes."]}}